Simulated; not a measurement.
{"formula": "RbSn3Cl7", "space_group": "C2/m", "property": "Mössbauer parameters", "of": {"nucleus": "119Sn"}, "method": {"name": "r²SCAN+rVV10", "program": "dft", "known_error": "In our tests its isomer shifts missed 27 measured ones by 0.12 mm/s on average, and its splittings were typically a quarter off, and too large for tin(II)."}, "notes": ["The parameters are for atoms at rest. Velocities are for the γ ray of 23.87 keV. The splitting has the sign of eQVzz, for the excited level's tabulated quadrupole moment Q of −132 mb (Stone, IAEA, INDC(NDS)-0833, 2021). A site's number counts its element's sites in the structure's order.", "The isomer shift is against CaSnO₃ or SnO₂, from the density at the nucleus by a straight line that is fitted to the measured shifts of 27 sites. How well it ranks similar crystals hasn't been tested.", "Spin–orbit coupling is left out, which can move the gradients at and beside Sn. In our tests it moved some heavy elements' by next to nothing, and Bi's in Bi₂Se₃ by over half.", "Where the asymmetry is near 1, the signs and Vzz's axis say little.", "The remaining notes are on the crystal's structure and ground state.", "The gap of a halide in r²SCAN+rVV10 is typically 25 to 35% too narrow, by our tests."], "values": {"sites": {"Sn1": {"isomer_shift_mm_per_s": 4.37, "quadrupole_splitting_mm_per_s": -0.29, "Vzz_1e21_V_per_m2": 3.13, "asymmetry": 0.86, "Vzz_axis": "at 74° to its shortest bond (to Cl)"}, "Sn2": {"isomer_shift_mm_per_s": 4.35, "quadrupole_splitting_mm_per_s": -0.46, "Vzz_1e21_V_per_m2": 5.26, "asymmetry": 0.61, "Vzz_axis": "at 90° to its shortest bond (to Cl)"}}, "mean_isomer_shift_mm_per_s": 4.36}, "structure": {"cell": {"a": 8.908, "b": 10.406, "c": 6.981, "beta": 106.25}, "sites": [["Rb", "2a", 0, 0, 0], ["Sn", "2b", 0, 0.5, 0], ["Sn", "4h", 0, 0.2703, 0.5], ["Cl", "2c", 0, 0, 0.5], ["Cl", "4i", 0.3464, 0, 0.2988], ["Cl", "8j", 0.18, 0.2955, 0.2201]], "relaxed_in": "r²SCAN+rVV10", "starting_structure": "a calculated one from the Alexandria database"}, "ground_state": {"method": "r²SCAN+rVV10", "program": "dft", "energy_above_hull_meV_per_atom": 79, "magnetic_order": "none"}, "notes_on_the_results": {"notes": ["By Löwdin's projections, Sn1's valence shell holds 1.95 s and 1.33 p electrons, of which the p orbital along the axis of Vzz holds 0.42 electrons, and the two across it 0.45 each on average; Sn2's valence shell holds 1.96 s and 1.29 p electrons, of which the p orbital along the axis of Vzz holds 0.40 electrons, and the two across it 0.44 each on average. These counts move charge from anions to cations, so they compare only between sites with like neighbours, and to about 0.03 electron. In our tests an imbalance of under 0.2 electron followed the gradient poorly. In a few test crystals an s electron was worth about +3.6 mm/s of shift, and a p electron −0.4."]}, "run_times": {"this_property": ["r²SCAN+rVV10 single point with electric field gradients (11 atoms, 144 k-points): 10 s on 16 vCPUs (Intel Xeon).", "r²SCAN+rVV10 single point (11 atoms, 144 k-points): 15 s on 16 vCPUs (Intel Xeon).", "Together these used 6.7 vCPU-minutes."]}}